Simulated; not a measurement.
{"material": "amorphous Hf₉₂Si₈ oxide", "nominal_atomic_percent": {"Hf": 30.67, "O": 66.67, "Si": 2.67}, "how_its_cells_were_made": "The learned potential PET-MAD-S 1.6 cooled 6 melts of about 100 atoms (starting temperature 4100 to 4500 K) at 90 to 99 K/ps, with its pressure corrected to DFT's, to 45% of their starting temperature, and then to 300 K in a few ps. VASP, in r²SCAN+rVV10 without spin, then relaxed each glass's atoms and volume at 0 K. Springs kept the hot anions from pairing. So fast a quench leaves more disorder than a real glass has, and the composition may really crystallise or unmix.", "cells": 6, "density": {"method": "The volume that VASP's r²SCAN+rVV10 gave after the learned potential's quench.", "known_error": "It was 4% from the measured density (root mean square) in 45 oxide glasses and dense films.", "g_per_cm3": 8.83}, "thermal_conductivity": {"method": "Calculated by the harmonic theory of Allen and Feldman, in r²SCAN+rVV10 without spin, by our plane-wave PAW DFT code. That relaxed each cell's atoms again at its volume, to 0.003 eV/Å, and found its force constants by perturbation theory, at 500 eV and Γ. They were interpolated to 4×4×4 wavevectors, with the long-ranged forces of the Born charges. A mode's diffusivity sums its couplings to the others by the heat flux, and we gave that sum's delta function a Gaussian's standard deviation of 1.1 to 1.2 meV, which is four spacings of the lower half of the modes. The modes have Bose–Einstein statistics, and the structure is frozen at every temperature. Anharmonicity, the long free paths of sound waves, any electrons' heat and a film's interfaces are left out.", "known_error": "It usually reads low, and it failed its check on films. For about 55 bulk oxide glasses at room temperature, it gave a median 0.8 of the measured value, and 0.65 to 1.1 for eight in ten. About a quarter of those were measured as diffusivities, which we multiplied by our own heat capacities. For 19 oxide and nitride films the median was 0.8 too, but that range was 0.5 to 1.6, and it predicted the changes between one laboratory's films no better than assuming none. In–Zn and In–Ga–Zn oxides read 0.45 to 0.75, and no oxide of Hf or Zr could be checked. Other temperatures are nearly unchecked, and the cold values can be much lower still, as Si₃N₄'s was at 100 K.", "numerical_tests": "In tests on three to fourteen oxide cells each, other k-points, a higher cutoff or HSE06 moved the value at 300 K by under 2%. Twice the atoms moved Al₂O₃'s by 2%, and SiO₂'s by −1 ± 8%. VASP's force constants, with our own sum, agreed within 3% in two cells.", "cautions": ["Some of these results are doubtful; see the notes after them."], "at_300_k_w_per_m_k": 0.799, "its_standard_error_over_the_cells": 0.01, "by_cell_at_300_k_w_per_m_k": {"1": 0.822, "2": 0.849, "3": 0.804, "4": 0.776, "5": 0.766, "6": 0.778}, "thermal_diffusivity_at_300_k_mm2_per_s": 0.323, "by_temperature_w_per_m_k": {"100 K": 0.395, "150 K": 0.543, "200 K": 0.656, "250 K": 0.739, "300 K": 0.799, "400 K": 0.875, "500 K": 0.918, "600 K": 0.943}, "notes_on_the_results": {"cautions": ["In cell 1, some interpolated modes away from Γ are imaginary, and are left out."]}}, "minimum_thermal_conductivity": {"method": "Cahill and Pohl's formula, for comparison, with the speeds of sound from Voigt's averages of VASP's r²SCAN+rVV10 elastic constants. For those a learned potential proposed how the ions follow a strain.", "known_error": "For about 75 oxides and nitrides, the value at 300 K was a median 1.0 times the measured one, and 0.7 to 1.6 for eight in ten. Such cells' Young's moduli average about a fifth under the measured ones, so the speeds are probably a tenth low.", "longitudinal_and_transverse_speeds_km_per_s": [4.81, 2.5], "at_300_k_w_per_m_k": 0.92, "at_high_temperature_w_per_m_k": 1.0}, "thermodynamics": {"method": "Our harmonic sums over the same r²SCAN+rVV10 modes of our DFT code, at constant volume.", "known_error": "They weren't checked against measurements. They leave out anharmonicity, expansion, the glass transition and the configurational entropy.", "heat_capacity_j_per_g_k": {"100 K": 0.119, "150 K": 0.176, "200 K": 0.221, "250 K": 0.255, "300 K": 0.281, "400 K": 0.314, "500 K": 0.333, "600 K": 0.345}, "vibrational_entropy_at_300_k_j_per_k_and_mole_of_atoms": 19.9, "zero_point_energy_mev_per_atom": 70.3}, "vibrations": {"method": "Our sums over the same harmonic r²SCAN+rVV10 modes and Allen–Feldman diffusivities of our DFT code, with the cells pooled. A participation ratio is 1 where all atoms share a mode's energy equally.", "known_error": "They weren't checked against measurements. In four cells of various glasses, VASP's wavenumbers agreed within about 5 cm⁻¹ (root mean square). So small a cell describes the lowest band poorly, and overstates a localised mode's participation ratio.", "columns": ["per cent of the modes", "their mean diffusivity in mm²/s", "per cent of the conductivity at 300 K", "their mean participation ratio at Γ", "per cent of the infrared intensity at Γ, by the Born charges of every cell"], "by_wavenumber_per_cm": {"0 to 100": [10.1, 0.511, 21.3, 0.23, 0.8], "100 to 200": [18.7, 0.355, 26.5, 0.29, 4.1], "200 to 300": [14.9, 0.251, 13.9, 0.35, 16.7], "300 to 400": [13.0, 0.285, 12.2, 0.33, 25.0], "400 to 500": [13.0, 0.297, 11.1, 0.31, 20.1], "500 to 600": [11.9, 0.283, 8.2, 0.29, 15.1], "600 to 700": [7.4, 0.302, 4.4, 0.27, 6.1], "700 to 800": [5.7, 0.209, 1.9, 0.18, 3.6], "800 to 900": [2.9, 0.083, 0.3, 0.07, 3.4], "900 to 1000": [1.8, 0.071, 0.1, 0.05, 3.5], "1000 to 1100": [0.5, 0.084, 0.0, 0.03, 1.6], "1100 to 1200": [0.1, 0.052, 0.0, 0.02, 0.2]}}, "dielectric_response": {"method": "Perturbation theory in r²SCAN+rVV10 by our DFT code, on a shifted 2×2×2 mesh, with the ions' part from the harmonic modes at Γ. One soft mode can dominate that part in a cell, so these are medians over every cell.", "known_error": "These weren't themselves checked against measurements. In 356 oxide cells both constants were a median 2% above those of a method in VASP, whose static constant erred by about 25% against measured oxides. That one was 1.6 to 1.8 times too high for five of nine films with much La or Zr, and only 0.4 to 0.6 of the four highest measured constants, those of Nb₂O₅, SrTa₂O₆, LaLuO₃ and a bismuth borate.", "electronic_dielectric_constant": 4.16, "static_dielectric_constant": 18.0, "mean_born_charges_e": {"Hf": 4.96, "O": -2.42, "Si": 3.62}}, "run_times": ["r²SCAN+rVV10 relaxation, perturbation theory with a field and Allen–Feldman sums in our DFT code, 6 runs (99 to 102 atoms): 800 to 938 s each on 16 vCPUs (AMD EPYC)."]}